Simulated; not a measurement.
{"formula": "KGeVSe3", "space_group": "P2_1/m", "property": "relaxed structure and formation energy", "method": {"name": "r²SCAN+rVV10", "program": "dft"}, "notes": ["A learned potential took the relaxation's first steps, and DFT finished it. No distortion of lower symmetry was looked for, except any that an order of spins or orbitals brings, so the crystal may be unstable against one.", "The hull is built from a list of measured and predicted phases of these elements, in the same method. Most of those were relaxed by a learned potential and then loosely by DFT, which in a few left the potential's cell as it was.", "In our tests the cohesive energies of 22 transition metals missed by 0.4 eV per atom on average, and a compound carries its elements' errors in proportion.", "A label such as Se1 counts that element's sites, in the structure's order.", "Our list of phases has no other structure of this formula, so none was compared.", "r²SCAN+rVV10 can choose the wrong magnetic order, or give one to a crystal that really has none."], "caution": "Some of these results are doubtful; see the notes after them.", "values": {"formation_energy_eV_per_atom": -0.901, "energy_above_hull_meV_per_atom": 31, "cohesive_energy_eV_per_atom": 3.91, "band_gap_eV": 0.15, "gap_is_direct": false, "least_direct_gap_eV": 0.2, "density_g_per_cm3": 4.43, "volume_Å3_per_atom": 24.96, "magnetic_order": "ferromagnetic", "kind_of_order_is_decided_in_this_method": false, "net_moment_μB_per_formula_unit": 2.0, "dimensions_of_bonding": 3, "is_polar": false, "nearest_neighbours_Å": {"Ge–Se": 2.42, "V–Se": 2.44, "K–Se": 3.28}, "neighbours": {"K": "7 Se at 3.28 to 3.67 Å and 1 Ge at 3.31 Å", "Ge": "3 Se (1 at 2.42 and 2 at 2.56 Å) and 2 Ge at 2.78 Å [GeSe₃, with angles of 95 and 96°]", "V": "6 Se at 2.44 to 2.72 Å and 2 V at 3.25 Å [VSe₆ octahedron, uneven bonds, angles 86 to 99°]", "Se1": "1 Ge at 2.42 Å, 2 V at 2.64 Å and 2 K at 3.35 Å", "Se2": "3 V (1 at 2.44 and 2 at 2.56 Å) and 2 K at 3.28 Å", "Se3": "2 Ge at 2.56 Å, 1 V at 2.72 Å and 3 K (1 at 3.31 and 2 at 3.67 Å)"}, "shortest_distances_of_other_pairs_Å": {"Ge–V": 3.63, "K–K": 3.79}, "lowest_mixture_of_other_formulas": [{"formula": "V3Se4", "space_group": "C2/m", "share_of_atoms": 0.389, "formation_energy_eV_per_atom": -1.055, "structure_is_from": "the Materials Project"}, {"formula": "K4Ge3Se8", "space_group": "Ccce", "share_of_atoms": 0.347, "formation_energy_eV_per_atom": -0.884, "structure_is_by_analogy": true}, {"formula": "K4Ge2Se5", "space_group": "P-1", "share_of_atoms": 0.204, "formation_energy_eV_per_atom": -1.055, "structure_is_by_analogy": true}, {"formula": "Ge", "share_of_atoms": 0.06}], "energy_above_that_mixture_meV_per_atom": 31}, "structure": {"cell": {"a": 8.244, "b": 3.79, "c": 10.41, "beta": 112.98}, "sites": [["K", "2e", 0.2089, 0.25, 0.2675], ["Ge", "2e", 0.1323, 0.25, 0.557], ["V", "2e", 0.6081, 0.25, 0.1331], ["Se", "2e", 0.1493, 0.25, 0.7939], ["Se", "2e", 0.6144, 0.25, 0.9008], ["Se", "2e", 0.6451, 0.25, 0.4042]], "relaxed_in": "r²SCAN+rVV10", "before_relaxation": {"source": "a calculated one from the Open Quantum Materials Database", "space_group": "P2_1/m", "cell": {"a": 8.353, "b": 3.831, "c": 10.57, "beta": 112.84}, "sites": [["K", "2e", 0.2086, 0.25, 0.2679], ["Ge", "2e", 0.1335, 0.25, 0.5609], ["V", "2e", 0.6082, 0.25, 0.1313], ["Se", "2e", 0.153, 0.25, 0.7985], ["Se", "2e", 0.6093, 0.25, 0.8997], ["Se", "2e", 0.6443, 0.25, 0.3977]]}}, "notes_on_the_results": {"notes": ["Through its 3 Se, Ge shares edges with 2 V, and corners with 2 Ge (Ge–Se–Ge 96°). Through its 6 Se, V shares edges with 2 Ge and 4 V. That count leaves out K.", "The formation energy is relative to bcc K, diamond Ge, bcc V and trigonal Se.", "The magnetic order is undecided, since the lowest states are too close to rank with confidence.", "The band gap is indirect, from a point near k = (0.49, 0.1, −0.47) to a point near k = (0, 0.2, 0). Both edges of the gap belong to the majority spin. The least direct gap within one spin lies at a point near k = (0.41, 0.1, −0.43). Here k is in the reciprocal axes of the conventional cell.", "Calculated moments can open a gap as narrow as this crystal's in one that is really a metal, as r²SCAN's do in TaSe₂, though a real gap may also be wider."], "on_the_method": {"known_error": "On compounds with a large volume per atom in our tests, it missed measured formation enthalpies by 0.06 eV per atom and volumes by 1.7% on average. Its competing phases and elements may have used any of our builds. Put on one zero, their energies agreed within 0.13 meV per atom in nine of ten, but about one magnetic run in fifty ended in another state."}}, "run_times": {"relaxation_and_ground_state": ["The learned potential PET-OMat, first guess at the structure, which DFT may not use (12 atoms): 12 s on 4 vCPUs (AMD EPYC).", "r²SCAN+rVV10 single point, 2 runs (12 atoms): 20 s (60 k-points, light settings) and 40 s (36 k-points, spin-polarised) on 4 vCPUs (Intel Xeon).", "r²SCAN+rVV10 single point, 20 runs (spin-polarised): from 7 s (12 atoms, 72 k-points, light settings) to 6.4 min (48 atoms, 96 k-points) on 16 vCPUs (Intel Xeon), summing to 15 min.", "r²SCAN+rVV10 relaxation, 2 runs (spin-polarised): 42 s (12 atoms, 60 k-points, 6 steps) and 2.9 min (48 atoms, 36 k-points, 8 steps) on 16 vCPUs (Intel Xeon).", "r²SCAN+rVV10 single point with band energies, 3 runs (12 atoms, 120 k-points, spin-polarised): from 26 s (bands at 60 k-points) to 51 s (bands at 151 k-points) on 16 vCPUs (Intel Xeon), summing to 1.9 min.", "Together these used 5.7 vCPU-hours."]}}